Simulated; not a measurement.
{"formula": "Hf2TiPdN", "space_group": "P4/mmm", "property": "plasma frequency and Fermi velocity", "method": {"name": "r²SCAN", "program": "The DFT code and BoltzTraP2 26.3.1", "known_error": "In our tests on 28 metals, its plasma frequencies missed the measured ones by 13% in the median and were mostly too high, most of all in the magnets Fe and FeSn, at 1.7 and 2.6 times the measured."}, "notes": ["BoltzTraP2 interpolated the bands from 600 irreducible k-points. The sums over the Fermi surface are at 300 K, without spin–orbit coupling. The plasma frequency is Drude's, unscreened. All electrons are taken to have one mean free path λ, which isn't calculated. Correlations that make electrons heavier are left out."], "values": {"plasma_frequency_eV": 3.37, "rms_fermi_velocity_1e5_m_per_s": 4.16, "resistivity_times_mean_free_path_1e-16_ohm_m2": 19.5, "lowest_plasma_frequency_eV": 3.35, "highest_plasma_frequency_eV": 3.42, "resistivity_times_mean_free_path_along_best_axis_1e-16_ohm_m2": 17.5, "resistivity_times_mean_free_path_along_worst_axis_1e-16_ohm_m2": 20.7}, "structure": {"cell": {"a": 4.375, "c": 4.1}, "sites": [["Hf", "2e", 0, 0.5, 0.5], ["Ti", "1a", 0, 0, 0], ["Pd", "1c", 0.5, 0.5, 0], ["N", "1b", 0, 0, 0.5]], "relaxed_in": "r²SCAN", "starting_structure": "a calculated one from the Alexandria database"}, "ground_state": {"method": "r²SCAN", "program": "dft", "energy_above_hull_meV_per_atom": 104, "magnetic_order": "none"}, "notes_on_the_results": {"notes": ["The plasma frequency is 3.35 eV in the ab plane and 3.42 along c, with a root mean square of 3.37. On their own k-mesh, these sums have 0.39 states per eV and atom at the Fermi level.", "The resistivity times λ is 20.7 × 10⁻¹⁶ Ω m² in the ab plane and 17.5 along c, with a harmonic mean of 19.5."]}, "run_times": {"this_property": ["r²SCAN single point with band energies, 4 runs (5 atoms, 588 k-points): from 12 s (bands at 100 k-points) to 19 s (bands at 320 k-points) on 4 vCPUs (AMD EPYC), summing to 64 s.", "r²SCAN single point with band energies (5 atoms, 588 k-points, bands at 600 k-points): 9 s on 16 vCPUs (AMD EPYC).", "BoltzTraP2, band interpolation and Boltzmann transport, 3 runs (5 atoms, 5 bands): from 5 s (100 irreducible k-points) to 7 s (600 irreducible k-points) on 4 vCPUs (Intel Xeon), summing to 18 s.", "Together these used 7.9 vCPU-minutes."]}}